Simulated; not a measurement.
{"formula": "Na3Rh2VSe6", "space_group": "C2/m", "property": "relaxed structure and formation energy", "method": {"name": "r²SCAN", "program": "dft", "known_error": "On compounds other than oxides and halides in our tests, it missed measured formation enthalpies by 0.06 eV per atom and volumes by 1.6% on average. Its competing phases and elements may have used any of our builds. Put on one zero, their energies agreed within 0.13 meV per atom in nine of ten, but about one magnetic run in fifty ended in another state."}, "notes": ["A learned potential took the relaxation's first steps, and DFT finished it. No distortion of lower symmetry was looked for, except any that an order of spins or orbitals brings, so the crystal may be unstable against one.", "The hull is built from a list of measured and predicted phases of these elements, in the same method. Most of those were relaxed by a learned potential and then loosely by DFT, which in a few left the potential's cell as it was.", "In our tests the cohesive energies of 22 transition metals missed by 0.4 eV per atom on average, and a compound carries its elements' errors in proportion.", "A label such as Na1 counts that element's sites, in the structure's order.", "The formation energy is relative to bcc Na, fcc Rh, bcc V and trigonal Se.", "Our list of phases has no other structure of this formula, so none was compared.", "r²SCAN can choose the wrong magnetic order, or give one to a crystal that really has none."], "caution": "Some of these results are doubtful; see the notes after them.", "values": {"formation_energy_eV_per_atom": -0.925, "energy_above_hull_meV_per_atom": 28, "cohesive_energy_eV_per_atom": 3.75, "band_gap_eV": 0.34, "gap_is_direct": false, "least_direct_gap_eV": 0.51, "density_g_per_cm3": 5.37, "volume_Å3_per_atom": 20.59, "magnetic_order": "ferromagnetic", "kind_of_order_is_decided_in_this_method": false, "net_moment_μB_per_formula_unit": 2.0, "dimensions_of_bonding": 3, "is_polar": false, "nearest_neighbours_Å": {"Rh–Se": 2.53, "V–Se": 2.59, "Na–Se": 2.93}, "neighbours": {"Na1": "6 Se (2 at 2.93 and 4 at 2.99 Å) [NaSe₆ octahedron, angles 78 to 102°]", "Na2": "6 Se (2 at 2.94 and 4 at 2.99 Å) [NaSe₆ octahedron, angles 78 to 102°]", "Rh": "6 Se at 2.53 Å [RhSe₆ octahedron, angles 83 to 95°]", "V": "6 Se at 2.59 Å [VSe₆ octahedron, angles 84 to 96°]", "Se1": "2 Rh at 2.53 Å, 1 V at 2.59 Å and 3 Na (1 at 2.93 and 2 at 2.99 Å)", "Se2": "2 Rh at 2.53 Å, 1 V at 2.59 Å and 3 Na (1 at 2.94 and 2 at 2.99 Å)"}, "shortest_distances_of_other_pairs_Å": {"Na–Na": 3.77, "Rh–V": 3.77, "Rh–Rh": 3.77, "Na–V": 3.99, "Na–Rh": 3.99}, "lowest_mixture_of_other_formulas": [{"formula": "NaRhSe2", "space_group": "P-3m1", "share_of_atoms": 0.667, "formation_energy_eV_per_atom": -0.854, "structure_is_from": "Alexandria"}, {"formula": "NaVSe2", "space_group": "C2/m", "share_of_atoms": 0.333, "formation_energy_eV_per_atom": -1.151, "structure_is_by_analogy": true}], "energy_above_that_mixture_meV_per_atom": 28}, "structure": {"cell": {"a": 6.538, "b": 11.318, "c": 7.024, "beta": 108.05}, "sites": [["Na", "2a", 0, 0, 0], ["Na", "4g", 0, 0.3334, 0], ["Rh", "4h", 0, 0.1667, 0.5], ["V", "2d", 0, 0.5, 0.5], ["Se", "4i", 0.2251, 0, 0.6981], ["Se", "8j", 0.2363, 0.3295, 0.6976]], "relaxed_in": "r²SCAN", "before_relaxation": {"source": "a calculated one from the Alexandria database", "space_group": "C2/m", "cell": {"a": 6.579, "b": 11.392, "c": 7.085, "beta": 107.99}, "sites": [["Na", "2a", 0, 0, 0], ["Na", "4g", 0, 0.3323, 0], ["Rh", "4h", 0, 0.1666, 0.5], ["V", "2d", 0, 0.5, 0.5], ["Se", "4i", 0.2266, 0, 0.6959], ["Se", "8j", 0.2341, 0.3307, 0.6951]]}}, "notes_on_the_results": {"notes": ["Another state ties with parallel spins, which are shown by convention.", "Through its 6 Se, each Na shares edges with 6 Na, 4 Rh and 2 V, and corners with 4 Rh and 2 V. Through its 6 Se, Rh shares edges with 6 Na, 3 Rh and 3 V, and corners with 6 Na. Through its 6 Se, V shares edges with 6 Na and 6 Rh, and corners with 6 Na.", "The magnetic order is undecided, since the lowest states are too close to rank with confidence.", "The gap depends on the order: in r²SCAN and on the same k-points, another state, with opposed spins and no net moment, has a gap that is 0.10 eV wider.", "The band gap is indirect, from the zone-boundary point k = (0, 1, 0) to Γ. Both edges of the gap belong to the majority spin. The least direct gap within one spin lies at a point near k = (0, 0.67, 0). Here k is in the reciprocal axes of the conventional cell.", "Without a U, the gap in r²SCAN of a compound with moments on an open d shell can be several times too narrow."]}, "run_times": {"relaxation_and_ground_state": ["The learned potential PET-OMat, first guess at the structure, which DFT may not use (12 atoms): 10 s on 4 vCPUs (AMD EPYC).", "r²SCAN single point, 4 runs (12 atoms): from 17 s (60 k-points, light settings) to 37 s (36 k-points, spin-polarised) on 4 vCPUs (Intel Xeon), summing to 2.0 min.", "r²SCAN single point, 8 runs (spin-polarised): from 22 s (24 atoms, 32 k-points, light settings) to 59 s (24 atoms, 96 k-points) on 16 vCPUs (Intel Xeon), summing to 4.6 min.", "r²SCAN relaxation (12 atoms, 84 k-points, spin-polarised, 5 steps): 27 s on 16 vCPUs (Intel Xeon).", "r²SCAN single point with band energies, 2 runs (12 atoms, 192 k-points, spin-polarised): 33 s (bands at 37 k-points) and 47 s (bands at 151 k-points) on 16 vCPUs (Intel Xeon).", "Together these used 1.9 vCPU-hours."]}}